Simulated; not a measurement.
{"formula": "LaAgOTe", "space_group": "P4/nmm", "property": "relaxed structure and formation energy", "method": {"name": "r²SCAN", "program": "dft", "known_error": "On compounds other than oxides and halides in our tests, it missed measured formation enthalpies by 0.06 eV per atom and volumes by 1.6% on average. Its competing phases and elements may have used any of our builds. Put on one zero, their energies agreed within 0.13 meV per atom in nine of ten, but about one magnetic run in fifty ended in another state."}, "notes": ["A learned potential took the relaxation's first steps, and DFT finished it. No distortion of lower symmetry was looked for, except any that an order of spins or orbitals brings, so the crystal may be unstable against one.", "The values with spin–orbit coupling rest on a further run, with no atom moved. All the others leave it out.", "The hull is built from a list of measured and predicted phases of these elements, in the same method. Most of those were relaxed by a learned potential and then loosely by DFT, which in a few left the potential's cell as it was.", "In our tests the cohesive energies of 22 transition metals missed by 0.4 eV per atom on average, and a compound carries its elements' errors in proportion.", "Our list of phases has no other structure of this formula, so none was compared.", "r²SCAN puts Cu's and Ag's filled d levels too high, so such a compound's gap is typically 0.6 to 1.1 eV too narrow, and can close.", "With spin–orbit coupling a gap in r²SCAN is usually too narrow, so it needn't be nearer the real one than the gap without."], "structure": {"origin_choice": 2, "cell": {"a": 4.236, "c": 9.983}, "sites": [["Ag", "2a", 0.75, 0.25, 0], ["La", "2c", 0.25, 0.25, 0.3838], ["O", "2b", 0.75, 0.25, 0.5], ["Te", "2c", 0.25, 0.25, 0.802]], "relaxed_in": "r²SCAN", "before_relaxation": {"source": "a calculated one, made by putting other elements into a structure from the Materials Project or the Crystallography Open Database and relaxing it with the learned potential PET-OMat", "space_group": "P4/nmm", "origin_choice": 2, "cell": {"a": 4.256, "c": 9.985}, "sites": [["Ag", "2a", 0.75, 0.25, 0], ["La", "2c", 0.25, 0.25, 0.3846], ["O", "2b", 0.75, 0.25, 0.5], ["Te", "2c", 0.25, 0.25, 0.8013]]}}, "values": {"formation_energy_eV_per_atom": -2.112, "energy_above_hull_meV_per_atom": 0, "cohesive_energy_eV_per_atom": 5.09, "band_gap_eV": 2.02, "gap_is_direct": true, "least_direct_gap_eV": 2.02, "density_g_per_cm3": 7.24, "volume_Å3_per_atom": 22.4, "magnetic_order": "none", "formation_energy_with_spin_orbit_eV_per_atom": -2.108, "band_gap_with_spin_orbit_eV": 1.79, "least_direct_gap_with_spin_orbit_eV": 1.81, "dimensions_of_bonding": 3, "is_polar": false, "nearest_neighbours_Å": {"La–O": 2.41, "Ag–Te": 2.9}, "neighbours": {"Ag": "4 Te at 2.90 Å and 4 Ag at 3.00 Å [AgTe₄ tetrahedron, angles 94 to 118°]", "La": "4 O at 2.41 Å and 4 Te at 3.52 Å [LaO₄Te₄ square antiprism; 1 more Te at 4.17 Å]", "O": "4 La at 2.41 Å", "Te": "4 Ag at 2.90 Å and 4 La at 3.52 Å"}, "shortest_distances_of_other_pairs_Å": {"La–La": 3.79}, "lowest_mixture_of_other_formulas": [{"formula": "La2O2Te", "space_group": "I4/mmm", "share_of_atoms": 0.625, "formation_energy_eV_per_atom": -3.302, "structure_is_from": "the Materials Project"}, {"formula": "Ag2Te", "space_group": "P2_1/c", "share_of_atoms": 0.375, "formation_energy_eV_per_atom": -0.103, "structure_is_from": "our own calculations"}], "energy_above_that_mixture_meV_per_atom": -9}, "notes_on_the_results": {"notes": ["Through its 4 Te, Ag shares edges with 4 Ag and 4 La, and corners with 4 Ag (Ag–Te–Ag 94°) and 8 La. Through its 4 O and 4 Te, La shares faces with 4 La, edges with 4 Ag and 4 La, and corners with 8 Ag and 4 La.", "The formation energy is relative to fcc Ag, double hcp La, O₂ molecules and trigonal Te.", "No moments survive from a start with parallel spins.", "The band gap is direct, at Γ. The conduction bands are as low at a point near k = (0.41, 0.35, 0), to within 0.01 eV. Here k is in the reciprocal axes of the conventional cell."]}, "run_times": {"relaxation_and_ground_state": ["r²SCAN single point, 3 runs (8 atoms): from 4 s (32 k-points) to 9 s (64 k-points, spin-polarised) on 4 vCPUs (AMD EPYC), summing to 20 s.", "r²SCAN relaxation (8 atoms, 64 k-points, 6 steps): 7 s on 4 vCPUs (AMD EPYC).", "r²SCAN single point with band energies, 3 runs (8 atoms, 64 k-points): from 5 s (bands at 10 k-points) to 12 s (bands at 59 k-points) on 4 vCPUs, summing to 25 s.", "r²SCAN+SOC single point with band energies (8 atoms, 32 k-points, bands at 12 k-points): 11 s on 4 vCPUs (AMD EPYC).", "r²SCAN+SOC single point with band energies (8 atoms, 32 k-points, with a search for the band edges over many further k-points): 9 s on 16 vCPUs (AMD EPYC).", "Together these used 6.6 vCPU-minutes."]}}